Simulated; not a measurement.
{"material": "amorphous SiO₂/largely crystalline HfO₂ with an oxide layer of 50% Sn and 50% Zr", "family": "dipole layers between amorphous silica and largely crystalline hafnia", "design": {"dopant": "Zr", "codopant": "Sn", "share": 50}, "added_cations_1e14_per_cm2": {"Sn": 3.63, "Zr": 3.63}, "method": "Learned potentials made this structure. NEP89 quenched the two films, and PET-MAD relaxed them, and then, with every mass set to 25 u, melted the middle of the stack at 5000 K, held it at 3200 K for 4.5 ps, cooled it to 1400 K in 9 ps and then to 100 K, and relaxed it. r²SCAN at 500 eV (PAW, Γ point, dipole correction) then relaxed it for up to 12 steps, towards 0.12 eV/Å. Atoms tagged 0 stayed where the potentials put them, and those tagged 2 moved as one body. The undoped stacks' and crystalline oxides' values were calculated beforehand in the DFT code, with the same PAW files. A threshold shift is the vacuum step of a blank, which is the same stack with a layer of HfO₂, less this stack's.", "check_against_measurements": "This method missed its check: for six elements, differences between mean shifts were 0.32 V off, where 0.25 was allowed and predicting no change gives 0.44. That supports a large change's direction, and not its size. The other quantities are unchecked. No measured shift was compared for Sn. No measured shift was compared for Zr.", "limits": "There is no silicon channel, gate metal or fixed charge, and the layer was put at the interface by hand. The potentials have no explicit long-range electrostatics. PET-MAD's energies favour large dipoles more than r²SCAN's do, so it probably exaggerates differences between layers. The slab's free faces can set its gap. The melt's height is fixed by an assumed volume for each oxide, which the added thickness mostly repeats.", "note": "This is one small glass. Its step scatters from glass to glass by 0.6 to 1.2 V, depending on the layer, so only the mean of many is a prediction. A state's shares are as the DFT code divides it among the atoms, and another division would give other shares.", "zero_of_the_shifts": "The blank only adds HfO₂ to HfO₂, which should shift nothing, yet its vacuum step lies 0.26 ± 0.05 V from that of the stack with no layer, for an unknown cause. So the zero of these shifts is unsure by about that much, and those from the blank were mostly more negative than the measured ones. This layer's mean shift is negative from the blank and positive from the stack with no layer, so the calculation doesn't show which way it moves a threshold.", "threshold_shift_of_all_cells_V": {"mean": -0.092, "standard_error": 0.066, "cells": 121, "mean_from_the_stack_with_no_layer": 0.193}, "r2SCAN": {"vacuum_step_hafnia_less_silica_eV": -0.381, "slab_gap_eV": 3.056, "highest_filled_state_shares": {"O": 0.95, "Si": 0.0, "Hf": 0.05, "Sn": 0.0, "Zr": 0.0}, "lowest_empty_state_shares": {"O": 0.55, "Si": 0.0, "Hf": 0.05, "Sn": 0.35, "Zr": 0.05}, "threshold_shift_V": -0.503, "largest_force_left_eV_per_angstrom": 0.067, "dopants": {"Sn": {"effective_coordination_number": 4.87, "oxygen_bond_angstrom": 2.033, "share_of_its_oxygens_on_Si": 0.06, "share_of_its_oxygens_on_Hf": 0.78}, "Zr": {"effective_coordination_number": 4.95, "oxygen_bond_angstrom": 2.059, "share_of_its_oxygens_on_Si": 0.16, "share_of_its_oxygens_on_Hf": 0.63}}, "Si_O_Si_bridges": 46, "oxygens_on_one_Si": 4, "O_O_bonds": 0}, "structure_from_the_learned_potentials": {"cell_angstrom": [10.5, 10.5, 29.0], "elements": "O Si O O O O Si O O O Si O O Si O O Si Si Si O O Si O O O Si Si O Si O O O Si O O Si Si O O Si O Si O Si O O O O Si Si O O Si O O Si O O Si O O O O O O O Si O O O Si O O O Hf O O O O O Hf O O Hf O O Hf O O O Hf O O O Hf O O O Hf O Hf O O O O O O O O O O O Hf O O Hf Hf Hf O O Hf O O Hf Hf Hf Hf Hf Hf Hf O O O Hf Hf Hf O O O O O O Hf O O O O Sn O O Zr Sn O O O Sn Sn O O O O O Zr Zr O O Zr O", "tags": "010010001011001101110100101100110100100110001000000100100001011101101111112212221112112212212112212111222112122222112122222121222111111121111212111111111111111111111111", "positions_angstrom": [[7.891, 5.193, 6.246], [9.34, 2.088, 10.456], [6.822, 0.282, 7.976], [1.609, 0.13, 7.926], [1.918, 1.49, 10.163], [0.536, 1.276, 5.805], [8.693, 3.921, 6.91], [8.406, 7.182, 7.947], [3.288, 8.635, 11.686], [0.491, 7.145, 7.839], [10.199, 4.666, 9.395], [7.874, 1.945, 9.754], [2.058, 3.404, 5.296], [9.74, 7.282, 8.886], [9.751, 6.1, 9.979], [7.034, 8.843, 9.829], [4.563, 2.6, 8.184], [2.252, 7.408, 11.362], [3.633, 4.766, 11.355], [7.542, 4.486, 12.857], [5.439, 8.671, 7.679], [10.035, 8.768, 11.461], [3.94, 5.146, 5.157], [1.858, 6.798, 5.566], [1.23, 4.972, 8.815], [4.308, 0.776, 5.856], [6.304, 5.556, 12.522], [0.757, 7.726, 11.88], [6.03, 9.64, 8.829], [7.02, 7.79, 5.773], [5.818, 9.262, 12.046], [3.762, 0.67, 11.788], [7.302, 1.797, 8.242], [9.911, 8.623, 9.81], [4.41, 7.724, 5.411], [0.564, 7.515, 6.243], [7.024, 8.327, 11.377], [9.622, 7.086, 5.615], [4.414, 2.258, 5.107], [3.229, 1.964, 10.893], [10.445, 10.172, 12.101], [1.221, 1.483, 8.728], [6.127, 2.892, 8.282], [3.434, 6.524, 5.893], [5.161, 4.641, 11.829], [3.928, 3.719, 7.23], [5.436, 10.142, 5.498], [4.317, 1.161, 7.447], [8.194, 6.815, 6.367], [3.628, 3.622, 5.641], [8.135, 2.38, 6.958], [2.816, 6.01, 12.029], [0.884, 2.815, 6.225], [3.536, 6.479, 7.503], [10.18, 1.324, 9.253], [1.424, 10.497, 6.304], [8.848, 4.271, 8.471], [2.868, 0.084, 5.568], [5.616, 8.594, 6.062], [10.164, 3.522, 10.513], [0.703, 9.109, 5.986], [6.609, 6.766, 11.48], [3.021, 3.293, 11.801], [4.753, 10.026, 9.762], [10.112, 3.799, 6.137], [4.222, 2.4, 9.731], [2.62, 5.926, 8.822], [1.507, 2.741, 7.741], [3.62, 5.016, 9.745], [8.507, 8.45, 12.005], [4.427, 9.714, 11.314], [2.31, 7.23, 9.749], [5.228, 6.633, 18.656], [1.075, 3.467, 17.806], [10.332, 0.8, 22.363], [8.584, 10.184, 22.076], [10.347, 0.94, 20.198], [6.832, 9.862, 23.888], [8.583, 7.46, 21.884], [8.58, 2.21, 21.877], [3.679, 5.102, 18.924], [3.494, 2.877, 15.162], [3.74, 2.277, 17.709], [5.081, 8.714, 23.466], [10.335, 6.266, 20.197], [5.941, 6.04, 13.994], [1.581, 8.716, 23.469], [1.58, 4.937, 22.079], [1.176, 8.721, 17.789], [5.081, 10.185, 22.074], [8.581, 3.461, 23.463], [10.382, 3.447, 20.067], [8.582, 4.935, 22.077], [3.566, 5.009, 16.846], [8.591, 7.714, 19.718], [3.332, 2.169, 23.833], [3.336, 7.42, 23.841], [10.217, 9.505, 15.068], [6.831, 6.049, 22.368], [8.417, 1.278, 14.485], [10.332, 10.164, 18.513], [8.323, 3.789, 18.581], [5.079, 4.937, 22.078], [6.828, 7.421, 23.836], [6.83, 2.169, 23.831], [3.28, 6.492, 20.32], [1.653, 6.075, 18.343], [5.078, 7.461, 21.881], [1.562, 0.823, 18.068], [5.079, 2.21, 21.877], [10.328, 2.168, 23.836], [1.581, 10.186, 22.076], [3.331, 0.8, 22.362], [1.578, 7.463, 21.887], [0.106, 1.778, 15.682], [8.683, 2.186, 19.769], [8.583, 8.713, 23.467], [5.044, 8.206, 19.84], [3.33, 9.862, 23.889], [1.578, 2.213, 21.879], [5.08, 3.461, 23.463], [10.333, 9.86, 23.892], [10.329, 7.418, 23.845], [1.507, 7.622, 19.771], [10.331, 6.051, 22.371], [1.648, 2.308, 19.749], [1.58, 3.464, 23.465], [6.833, 0.798, 22.361], [3.33, 6.052, 22.37], [7.573, 5.268, 15.021], [3.081, 8.873, 19.526], [5.384, 3.913, 18.811], [6.871, 1.316, 20.15], [8.387, 2.287, 16.306], [3.094, 9.777, 17.584], [5.062, 1.569, 19.201], [6.83, 4.61, 23.891], [8.958, 8.858, 17.84], [6.716, 3.187, 15.025], [2.854, 3.791, 20.033], [7.235, 6.128, 20.264], [10.33, 4.609, 23.893], [1.89, 2.184, 16.48], [3.329, 4.61, 23.893], [10.328, 8.837, 20.062], [8.398, 7.024, 15.146], [6.919, 8.764, 19.886], [6.909, 5.287, 18.525], [3.579, 8.153, 16.569], [6.367, 5.123, 16.628], [9.778, 7.95, 16.118], [2.436, 6.604, 16.489], [0.744, 6.612, 15.625], [8.96, 1.825, 12.01], [5.525, 1.512, 13.334], [10.253, 4.861, 18.639], [10.335, 0.617, 13.901], [9.068, 1.234, 17.978], [4.897, 10.176, 18.487], [1.698, 1.295, 13.548], [8.834, 6.289, 18.061], [8.988, 4.095, 15.93], [3.575, 1.236, 14.046], [7.245, 2.365, 13.211], [6.438, 2.04, 17.273], [3.334, 1.125, 20.23], [5.136, 3.374, 16.504], [3.026, 0.372, 15.806]]}, "structure_after_r2SCAN": {"cell_angstrom": [10.5, 10.5, 29.0], "elements": "O Si O O O O Si O O O Si O O Si O O Si Si Si O O Si O O O Si Si O Si O O O Si O O Si Si O O Si O Si O Si O O O O Si Si O O Si O O Si O O Si O O O O O O O Si O O O Si O O O Hf O O O O O Hf O O Hf O O Hf O O O Hf O O O Hf O O O Hf O Hf O O O O O O O O O O O Hf O O Hf Hf Hf O O Hf O O Hf Hf Hf Hf Hf Hf Hf O O O Hf Hf Hf O O O O O O Hf O O O O Sn O O Zr Sn O O O Sn Sn O O O O O Zr Zr O O Zr O", "tags": "010010001011001101110100101100110100100110001000000100100001011101101111112212221112112212212112212111222112122222112122222121222111111121111212111111111111111111111111", "positions_angstrom": [[7.891, 5.193, 6.246], [9.388, 2.102, 10.386], [6.822, 0.282, 7.976], [1.609, 0.13, 7.926], [1.909, 1.524, 10.181], [0.536, 1.276, 5.805], [8.693, 3.921, 6.91], [8.406, 7.182, 7.947], [3.308, 8.679, 11.688], [0.491, 7.145, 7.839], [10.233, 4.681, 9.356], [7.898, 1.968, 9.742], [2.058, 3.404, 5.296], [9.74, 7.282, 8.886], [9.773, 6.093, 9.969], [7.102, 8.931, 9.805], [4.563, 2.6, 8.184], [2.288, 7.442, 11.362], [3.725, 4.832, 11.37], [7.775, 4.596, 12.587], [5.439, 8.671, 7.679], [10.106, 8.83, 11.461], [3.94, 5.146, 5.157], [1.858, 6.798, 5.566], [1.27, 4.991, 8.787], [4.308, 0.776, 5.856], [6.504, 5.641, 12.405], [0.786, 7.735, 11.87], [6.03, 9.64, 8.829], [7.02, 7.79, 5.773], [5.862, 9.273, 12.033], [3.901, 0.733, 11.769], [7.302, 1.797, 8.242], [9.94, 8.622, 9.811], [4.41, 7.724, 5.411], [0.564, 7.515, 6.243], [7.093, 8.4, 11.341], [9.622, 7.086, 5.615], [4.414, 2.258, 5.107], [3.239, 1.981, 10.902], [10.598, 10.214, 12.088], [1.221, 1.483, 8.728], [6.127, 2.892, 8.282], [3.434, 6.524, 5.893], [5.24, 4.775, 11.881], [3.928, 3.719, 7.23], [5.436, 10.142, 5.498], [4.317, 1.161, 7.447], [8.194, 6.815, 6.367], [3.628, 3.622, 5.641], [8.135, 2.38, 6.958], [2.86, 6.049, 12.029], [0.884, 2.815, 6.225], [3.536, 6.479, 7.503], [10.178, 1.296, 9.196], [1.424, 10.497, 6.304], [8.848, 4.271, 8.471], [2.868, 0.084, 5.568], [5.616, 8.594, 6.062], [10.251, 3.507, 10.433], [0.703, 9.109, 5.986], [6.717, 6.829, 11.318], [3.171, 3.33, 11.817], [4.751, 10.001, 9.756], [10.112, 3.799, 6.137], [4.202, 2.409, 9.714], [2.652, 5.941, 8.834], [1.507, 2.741, 7.741], [3.669, 5.045, 9.758], [8.562, 8.56, 11.999], [4.468, 9.736, 11.325], [2.345, 7.251, 9.75], [6.077, 7.204, 18.517], [1.702, 4.075, 17.551], [11.162, 1.408, 22.252], [9.415, 10.792, 21.965], [11.139, 1.51, 20.077], [7.663, 10.47, 23.777], [9.413, 8.068, 21.773], [9.41, 2.818, 21.765], [4.465, 5.739, 18.796], [3.881, 3.348, 15.011], [4.425, 2.688, 17.535], [5.912, 9.322, 23.354], [11.135, 6.844, 20.079], [6.346, 6.223, 13.883], [2.411, 9.324, 23.358], [2.411, 5.545, 21.967], [1.954, 9.294, 17.73], [5.911, 10.793, 21.962], [9.411, 4.069, 23.351], [11.192, 4.011, 19.954], [9.412, 5.543, 21.965], [4.314, 5.574, 16.713], [9.352, 8.258, 19.619], [4.163, 2.777, 23.721], [4.166, 8.028, 23.73], [10.718, 9.777, 15.04], [7.662, 6.657, 22.256], [8.842, 1.537, 14.468], [11.045, 10.686, 18.394], [9.103, 4.328, 18.441], [5.909, 5.545, 21.966], [7.658, 8.029, 23.725], [7.661, 2.777, 23.719], [4.128, 7.13, 20.195], [2.467, 6.674, 18.252], [5.908, 8.069, 21.77], [2.263, 1.372, 17.988], [5.909, 2.818, 21.765], [11.158, 2.776, 23.724], [2.411, 10.794, 21.964], [4.161, 1.408, 22.25], [2.408, 8.071, 21.775], [0.612, 2.056, 15.63], [9.493, 2.756, 19.67], [9.413, 9.321, 23.356], [5.823, 8.79, 19.703], [4.16, 10.47, 23.778], [2.408, 2.821, 21.768], [5.91, 4.069, 23.351], [11.163, 10.468, 23.781], [11.159, 8.026, 23.733], [2.3, 8.242, 19.671], [11.161, 6.659, 22.259], [2.469, 2.832, 19.659], [2.41, 4.072, 23.353], [7.663, 1.406, 22.25], [4.16, 6.66, 22.258], [8.1, 5.594, 14.795], [3.843, 9.507, 19.456], [6.08, 4.442, 18.692], [7.677, 1.894, 20.044], [8.959, 2.644, 16.21], [3.832, 10.366, 17.504], [5.923, 2.097, 19.022], [7.661, 5.218, 23.779], [9.671, 9.34, 17.766], [7.104, 3.498, 14.901], [3.528, 4.426, 19.792], [8.088, 6.625, 20.104], [11.161, 5.217, 23.781], [2.369, 2.658, 16.36], [4.16, 5.218, 23.781], [11.086, 9.406, 19.961], [8.961, 7.318, 15.022], [7.701, 9.305, 19.852], [7.659, 5.774, 18.382], [4.3, 8.697, 16.514], [7.093, 5.514, 16.504], [10.308, 8.208, 16.09], [3.141, 7.164, 16.369], [1.413, 7.052, 15.58], [9.12, 1.843, 11.946], [5.826, 1.719, 13.196], [11.057, 5.431, 18.574], [10.701, 0.815, 13.833], [9.727, 1.722, 17.916], [5.694, 10.67, 18.371], [1.984, 1.53, 13.363], [9.664, 6.802, 17.881], [9.509, 4.371, 15.526], [3.897, 1.676, 13.897], [7.558, 2.548, 13.159], [7.074, 2.543, 17.229], [4.16, 1.735, 20.1], [5.654, 3.856, 16.362], [3.534, 0.823, 15.652]]}, "run_times": ["melt and quench of 2 cells with the learned potential PET-MAD, 64 runs (168 atoms): 2,034 to 7,077 s each on 4 vCPUs (AMD EPYC, Intel Xeon).", "r²SCAN relaxation, 127 runs (168 atoms): 129 to 1,223 s each on 16 vCPUs (AMD EPYC, Intel Xeon).", "HSE06 single point, 4 runs (168 atoms): 592 to 696 s each on 16 vCPUs (AMD EPYC, Intel Xeon)."]}